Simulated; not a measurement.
{"formula": "Ca3Fe2Sn7", "space_group": "Cmmm", "property": "magnetic ground state among collinear orders", "method": {"name": "r²SCAN", "program": "dft", "known_error": "On metals of V to Ni other than oxides and halides in our tests, it told rightly whether a magnet has a net moment or is an antiferromagnet in 82 of 96, made strong magnets' net moments 14% too large on average, and gave moments to 13 of 22 that have no magnetic order. Its competing phases and elements may have used any of our builds. Put on one zero, their energies agreed within 0.13 meV per atom in nine of ten, but about one magnetic run in fifty ended in another state."}, "notes": ["The moments are spins alone, and a site's is that within a sphere whose radius is about 0.4 of its atom's shortest bond.", "A label such as Sn4 counts that element's sites, in the structure's order.", "The values with spin–orbit coupling rest on a further run, with no atom moved and the spins started along c. All the others leave it out.", "r²SCAN puts the magnetic metals Cr, Fe and Co too low in energy beside many of their compounds, so one that has been made can seem unstable, most of all where that element is among its competing phases. r²SCAN puts grey tin, the reference for Sn, about 0.1 eV per atom too far below white tin, the metal (against the real difference in Mehl et al., arXiv:2010.07168). So a metal's formation energy can be about 0.1 eV too high for each Sn atom, as our fit to measured intermetallics also finds, with a wide scatter. That changes its energy above the hull only where elemental Sn is a competing phase.", "Plain r²SCAN's moments in the antiferromagnetic metals that we tested were about right where the measured ones are large, but 1 to 2 μB too high where those are about 2 μB or less. Plain r²SCAN also gives moments, small or large, to many metals that have no magnetic order."], "caution": "Some of these results are doubtful; see the notes after them.", "structure": {"cell": {"a": 4.604, "b": 27.797, "c": 4.707}, "sites": [["Ca", "2a", 0, 0, 0], ["Ca", "4j", 0, 0.316, 0.5], ["Fe", "4i", 0, 0.1273, 0], ["Sn", "2c", 0.5, 0, 0.5], ["Sn", "4i", 0, 0.2184, 0], ["Sn", "4i", 0, 0.4129, 0], ["Sn", "4j", 0, 0.0881, 0.5]], "relaxed_in": "r²SCAN", "starting_structure": "a guess, made by putting other elements into a known structure and scaling its cell"}, "values": {"magnetic_order": "antiferromagnetic", "kind_of_order_is_decided_in_this_method": true, "net_moment_μB_per_formula_unit": 0.0, "site_moments_μB": {"Fe": [2.5, -2.5], "Sn4": [0.03, -0.03]}, "with_spin_orbit": {"sizes_of_spin_moments_μB": {"Fe": 2.5}}, "without_it_on_the_same_k_points": {"sizes_of_spin_moments_μB": {"Fe": 2.5}}, "list_of_orders": [{"order": "the ground state's order (spins opposed in all of the Fe–Fe pairs at 4.60 Å, none at 4.73 Å, none at 7.02 Å and half at 7.23 Å)", "energy_meV_per_magnetic_atom": -60}, {"order": "spins opposed in none of the Fe–Fe pairs at 4.60 Å, none at 4.73 Å, all at 7.02 Å and all at 7.23 Å", "energy_meV_per_magnetic_atom": -35}, {"order": "spins opposed in none of the Fe–Fe pairs at 4.60 Å, all at 4.73 Å, none at 7.02 Å and all at 7.23 Å", "energy_meV_per_magnetic_atom": -33}, {"order": "spins opposed in none of the Fe–Fe pairs at 4.60 Å, all at 4.73 Å, none at 7.02 Å and none at 7.23 Å", "energy_meV_per_magnetic_atom": -19.5}, {"order": "parallel spins", "energy_meV_per_magnetic_atom": 0}]}, "ground_state": {"method": "r²SCAN", "program": "dft", "energy_above_hull_meV_per_atom": 149}, "notes_on_the_results": {"notes": ["By their coarse meshes of k-points, the list's energies can be several meV off.", "Spins are opposed in all of the Fe–Fe pairs at 4.60 Å and in none at 4.71 Å. The spins form (110) layers 1.2 to 3.4 Å apart, two up and two down.", "This is the lowest state found from 13 collinear starts. The list's distances and energies, per Fe, are from rougher runs with fewer k-points, on the structure relaxed from parallel spins. With the two compared states relaxed and with the full k-points, this state lies 64 meV per Fe below parallel spins. The list leaves out further states, from −18.1 up.", "In its magnetic order, a distortion strains the crystal by up to 0.2% and shifts atoms by up to 0.03 Å, which is averaged out in the structure that is given."]}}